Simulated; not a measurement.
{"formula": "Y3Rh2Ga9", "space_group": "Immm", "property": "relaxed structure and formation energy", "method": {"name": "r²SCAN", "program": "dft", "known_error": "On alloys and other crystals with few anions or none in our tests, it missed measured formation enthalpies by 0.05 eV per atom and volumes by 1.5% on average. Its competing phases and elements may have used any of our builds. Put on one zero, their energies agreed within 0.13 meV per atom in nine of ten, but about one magnetic run in fifty ended in another state."}, "notes": ["A learned potential took the relaxation's first steps, and DFT finished it. No distortion of lower symmetry was looked for, except any that an order of spins or orbitals brings, so the crystal may be unstable against one.", "The hull is built from a list of measured and predicted phases of these elements, in the same method. Most of those were relaxed by a learned potential and then loosely by DFT, which in a few left the potential's cell as it was.", "In our tests the cohesive energies of 22 transition metals missed by 0.4 eV per atom on average, and a compound carries its elements' errors in proportion.", "The states at the Fermi level are averaged over about 0.1 eV.", "A label such as Y1 counts that element's sites, in the structure's order.", "The formation energy is relative to hcp Y (ferromagnetic in r²SCAN, unlike the real metal; the moments lower that metal by about 40 meV per Y atom), fcc Rh and α-Ga.", "Our list of phases has no other structure of this formula, so none was compared."], "values": {"formation_energy_eV_per_atom": -0.747, "energy_above_hull_meV_per_atom": 28, "cohesive_energy_eV_per_atom": 4.23, "band_gap_eV": 0.0, "states_at_fermi_level_per_eV_per_atom": 0.31, "unenhanced_sommerfeld_coefficient_mJ_per_K2_per_mol_of_atoms": 0.74, "density_g_per_cm3": 7.41, "volume_Å3_per_atom": 17.61, "magnetic_order": "none", "dimensions_of_bonding": 3, "is_polar": false, "nearest_neighbours_Å": {"Ga–Ga": 2.53, "Rh–Ga": 2.59, "Y–Rh": 3.0, "Y–Ga": 3.05}, "neighbours": {"Y1": "12 Ga (8 at 3.12 and 4 at 3.14 Å), 4 Rh at 3.69 Å and 2 Y at 3.72 Å", "Y2": "2 Rh at 3.00 Å, 14 Ga at 3.05 to 3.49 Å and 1 Y at 3.72 Å", "Rh": "8 Ga (2 at 2.59 and 6 at 2.70 Å) and 2 Y at 3.00 Å", "Ga1": "4 Ga at 2.64 Å, 4 Rh at 2.70 Å and 4 Y at 3.25 Å", "Ga2": "4 Ga (2 at 2.53, 1 at 2.64 and 1 at 2.74 Å), 2 Rh at 2.70 Å and 4 Y (2 at 3.06, 1 at 3.14 and 1 at 3.37 Å) [1 more Ga at 3.31 Å]", "Ga3": "4 Ga (2 at 2.53, 1 at 2.56 and 1 at 2.74 Å), 1 Rh at 2.59 Å and 5 Y (2 at 3.05, 2 at 3.12 and 1 at 3.49 Å)"}, "shortest_distances_of_other_pairs_Å": {"Rh–Rh": 3.39}, "lowest_mixture_of_other_formulas": [{"formula": "Y2Rh3Ga9", "space_group": "Cmcm", "share_of_atoms": 0.583, "formation_energy_eV_per_atom": -0.766, "structure_is_from": "the Materials Project"}, {"formula": "YGa2", "space_group": "P6/mmm", "share_of_atoms": 0.357, "formation_energy_eV_per_atom": -0.773, "structure_is_from": "the Materials Project"}, {"formula": "Y2Rh3Ga5", "space_group": "Ibam", "share_of_atoms": 0.059, "formation_energy_eV_per_atom": -0.876, "structure_is_from": "OQMD"}], "energy_above_that_mixture_meV_per_atom": 28}, "structure": {"cell": {"a": 4.209, "b": 9.443, "c": 12.404}, "sites": [["Y", "2a", 0, 0, 0], ["Y", "4i", 0, 0, 0.3], ["Rh", "4h", 0, 0.1795, 0.5], ["Ga", "2d", 0.5, 0, 0.5], ["Ga", "8l", 0, 0.2821, 0.1334], ["Ga", "8l", 0, 0.3643, 0.3455]], "relaxed_in": "r²SCAN", "before_relaxation": {"source": "a calculated one from the Alexandria database", "space_group": "Immm", "cell": {"a": 4.26, "b": 9.511, "c": 12.47}, "sites": [["Y", "2a", 0, 0, 0], ["Y", "4i", 0, 0, 0.2992], ["Rh", "4h", 0, 0.1782, 0.5], ["Ga", "2d", 0.5, 0, 0.5], ["Ga", "8l", 0, 0.2821, 0.1341], ["Ga", "8l", 0, 0.364, 0.3456]]}}, "notes_on_the_results": {"notes": ["The relaxed crystal is itself among the listed phases, one from Alexandria.", "No lower state came from starting with parallel or opposed spins."]}, "run_times": {"relaxation_and_ground_state": ["The learned potential PET-MAD, first guess at the structure, which DFT may not use (14 atoms): 9 s on 4 vCPUs (Intel Xeon).", "r²SCAN single point, 8 runs (14 atoms): from 15 s (180 k-points, light settings) to 38 s (135 k-points, spin-polarised, light settings) on 4 vCPUs (AMD EPYC), summing to 3.0 min.", "r²SCAN single point, 5 runs: from 9 s (14 atoms, 400 k-points) to 34 s (28 atoms, 90 k-points, spin-polarised, light settings) on 16 vCPUs (AMD EPYC), summing to 2.0 min.", "r²SCAN relaxation, 2 runs (14 atoms, 5 steps): 12 s (160 k-points) and 19 s (400 k-points) on 16 vCPUs (AMD EPYC).", "r²SCAN single point with band energies (14 atoms, 288 k-points, bands at 166 k-points): 20 s on 16 vCPUs (AMD EPYC).", "Together these used 58 vCPU-minutes."]}}